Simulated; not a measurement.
{"formula": "Pb3Zr2TiO9", "space_group": "Cm", "property": "electric field gradients and quadrupole couplings", "method": {"name": "r²SCAN", "program": "dft", "known_error": "In our tests on 74 crystals, 83 quadrupole couplings of various elements lay typically 10% from the measured ones, and within 25% four times in five, though small ones can be far off."}, "notes": ["The gradients are for atoms at rest. Vzz is the tensor's principal value of largest size. A coupling is the size of eQVzz/h, for the isotope's tabulated quadrupole moment Q (Stone, IAEA, INDC(NDS)-0833, 2021). A site's number counts its element's sites in the structure's order.", "Spin–orbit coupling is left out, which can move the gradients at and beside Pb. In our tests it moved some heavy elements' by next to nothing, and Bi's in Bi₂Se₃ by over half.", "We haven't compared a gradient at Pb1 and Pb2 with measurement, so the known error doesn't cover it.", "The remaining notes are on the crystal's structure and ground state.", "In a wide-gap oxide of Ti, V, Nb, Ta, Mo or W, the gap in r²SCAN is typically 0 to 15% below the measured edge of absorption, by our tests.", "With spin–orbit coupling a gap in r²SCAN is usually too narrow, so it needn't be nearer the real one than the gap without."], "caution": "Some of these results are doubtful; see the notes after them.", "structure": {"cell": {"a": 5.765, "b": 17.286, "c": 4.225, "beta": 90.87}, "sites": [["Pb", "2a", 0, 0, 0], ["Pb", "4b", -0.0113, 0.3424, -0.0102], ["Zr", "4b", 0.0229, 0.166, 0.4331], ["Ti", "2a", 0.5265, 0, 0.453], ["O", "2a", 0.5393, 0, 0.8726], ["O", "4b", 0.0571, 0.1599, 0.9064], ["O", "4b", 0.2774, 0.4212, 0.3702], ["O", "4b", 0.3041, 0.2434, 0.3782], ["O", "4b", 0.299, 0.0799, 0.3712]], "relaxed_in": "r²SCAN", "starting_structure": "a calculated one from the Materials Project"}, "values": {"sites": {"Pb1": {"Vzz_1e21_V_per_m2": 15.9, "asymmetry": 0.9}, "Pb2": {"Vzz_1e21_V_per_m2": -25.2, "asymmetry": 0.41}, "Zr": {"Vzz_1e21_V_per_m2": 3.27, "asymmetry": 0.38, "isotope": "91Zr", "quadrupole_coupling_size_MHz": 13.9, "highest_NQR_line_MHz": 4.07}, "Ti": {"Vzz_1e21_V_per_m2": 2.62, "asymmetry": 0.08, "Vzz_axis": "at 15° to its shortest bond (to O)", "isotope": "49Ti", "quadrupole_coupling_size_MHz": 15.7, "highest_NQR_line_MHz": 3.36}, "O1": {"Vzz_1e21_V_per_m2": 0.67, "asymmetry": 0.98, "isotope": "17O", "quadrupole_coupling_size_MHz": 0.415, "highest_NQR_line_MHz": 0.11}, "O2": {"Vzz_1e21_V_per_m2": 1.78, "asymmetry": 0.67, "isotope": "17O", "quadrupole_coupling_size_MHz": 1.1, "highest_NQR_line_MHz": 0.308}, "O3": {"Vzz_1e21_V_per_m2": 1.32, "asymmetry": 0.67, "isotope": "17O", "quadrupole_coupling_size_MHz": 0.818, "highest_NQR_line_MHz": 0.228}, "O4": {"Vzz_1e21_V_per_m2": 1.67, "asymmetry": 0.54, "isotope": "17O", "quadrupole_coupling_size_MHz": 1.03, "highest_NQR_line_MHz": 0.295}, "O5": {"Vzz_1e21_V_per_m2": -1.33, "asymmetry": 0.81, "isotope": "17O", "quadrupole_coupling_size_MHz": 0.825, "highest_NQR_line_MHz": 0.225}}}, "ground_state": {"method": "r²SCAN", "program": "dft", "energy_above_hull_meV_per_atom": 27, "magnetic_order": "none"}, "notes_on_the_results": {"notes": ["Where the asymmetry is near 1, Vzz's sign and axis say little."]}, "run_times": {"this_property": ["r²SCAN single point with electric field gradients (15 atoms, 216 k-points): 13 s on 16 vCPUs (AMD EPYC)."]}}